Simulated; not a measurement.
{"formula": "Sr5Ga2Sn5", "space_group": "C2/m", "property": "optical response and colour of a metal", "method": {"name": "r²SCAN", "program": "dft", "known_error": "In our tests on 21 metals, its reflectance near 633 nm missed the measured one by 4 percentage points in the median, but by 19 to 28 in copper, TiN and AuAl₂, and in an earlier test by 38 in VN."}, "notes": ["The spectrum is that of independent particles, without local fields or spin–orbit coupling. The free electrons' damping isn't calculated, but taken as 0.1 eV. The transitions between bands are smeared by 0.1 eV, and their lifetimes, which would smooth peaks and dips, are left out.", "A reflectance is a flat surface's at normal incidence, and the colour is that of its mirror reflection in daylight. They and ε are means over polarisations. The film is free-standing and has that mean ε, and the sunlight is AM1.5G. The sphere is far smaller than the wavelength, and a value for a range is a mean over photon energy.", "The lowest plasmon is taken as the first energy at which ε₁ rises through zero with an ε₂ under 2, or under 5 if that zero is sharp. The strongest peak of energy loss can lie far higher. Over 8 eV ε₁ often grazes zero, so the plasmon can be many eV wide, and another zero could have counted. Its energy hasn't been tested against measurement."], "structure": {"cell": {"a": 17.474, "b": 4.316, "c": 12.883, "beta": 127.11}, "sites": [["Sr", "2a", 0, 0, 0], ["Sr", "4i", 0.31, 0, 0.4163], ["Sr", "4i", 0.3808, 0, 0.1848], ["Ga", "4i", 0.3785, 0, 0.7447], ["Sn", "2c", 0, 0, 0.5], ["Sn", "4i", 0.0722, 0, 0.3216], ["Sn", "4i", 0.2976, 0, 0.8636]], "relaxed_in": "r²SCAN", "starting_structure": "a calculated one from the Alexandria database"}, "values": {"unscreened_plasma_energy_of_free_electrons_eV": 2.72, "least_unscreened_plasma_energy_over_polarisations_eV": 1.15, "polarisation_of_plasmon_and_onset": "in the direction in which the crystal conducts best", "lowest_plasmon_eV": 11.55, "interband_onset_eV": null, "reflectance_percent": {"450 nm": 46, "550 nm": 47, "633 nm": 48, "650 nm": 48}, "permittivity_at_633_nm": {"ε1": -0.21, "ε2": 18}, "interband_ε2": {"0.5 eV": 18, "0.75 eV": 16, "1 eV": 22, "1.25 eV": 19, "1.5 eV": 19, "2 eV": 17, "3 eV": 9.0, "5 eV": 5.8}, "plasmonic_quality_−ε1/ε2_at_633_nm": 0.01, "colour_CIELAB": {"L*": 74, "a*": 0, "b*": 2, "C*": 2}, "sunlight_absorbed_by_an_opaque_piece_percent": 50, "daylight_through_a_10_nm_film_percent": 30, "width_of_hyperbolic_range_eV": 0.63, "absorption_of_a_small_sphere_in_water_um2_per_um3": {"400 to 700 nm": 18, "700 to 1350 nm": 7.7}, "mean_interband_ε2_from_800_to_2500_nm": 19}, "ground_state": {"method": "r²SCAN", "program": "dft", "energy_above_hull_meV_per_atom": 95, "magnetic_order": "none"}, "notes_on_the_results": {"notes": ["The free electrons' plasma energy is 2.72 eV (4.1 along b, 2.0 at 47° from a and 1.2 at 10° from c). The plasmon is given for light polarised in the direction in which the crystal conducts best. That polarisation's ε₁ first rises through zero at 1.28 eV, but with an ε₂ of 11 that is too damped to count as a plasmon. The lowest zero that is sharp, or has little loss, is the plasmon at 11.55 eV.", "Up to 8 eV, the mean ε₂ of the transitions between bands has a local peak of 22 at 1.0 eV. For light polarised in the direction in which the crystal conducts best, the ε₂ of the transitions between bands is already over 1 at 0.3 eV, the lowest energy that is looked at, so no onset is given. A clear window, in which it stays under 1 just above the plasmon, is looked for only where the plasmon lies under 5 eV.", "At 633 nm, by axis, ε is −3.7 + 35i at 26° from a, −2.0 + 12i along b and 5.0 + 7.7i at 63° from c. Depending on the polarisation, the reflectance runs from 30 to 64%, a contrast of 34 points.", "The absorption of a small sphere of it in water has no strong, clear peak between 0.5 and 5 eV, but rises to 92 μm² per μm³ by 5 eV. The sphere's plasmon needs ε₁ near −3.5 and a small ε₂.", "From 0.34 eV to 0.97 eV the crystal is hyperbolic: ε₁ is negative for one polarisation and positive for another, and in both larger in size than ε₂. The loss matters least at 0.64 eV, where ε is −42 + 19i along b and 34 + 16i at 22° from c. Its lower end is set by the positive ε₁, and just beyond it ε is 20 + 21i at 16° from c. Its upper end is set by the positive ε₁, and just beyond it ε is 35 + 36i at 14° from c."]}, "run_times": {"this_property": ["r²SCAN single point with independent-particle optics (12 atoms, 180 k-points, 45-point k-mesh for the optics, 204 bands, k·p interpolation between the k-points): 58 s on 16 vCPUs (AMD EPYC)."]}}